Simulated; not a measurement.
{"formula": "Sr2CaWO6", "space_group": "P2_1/c", "property": "point defect", "of": {"defect": "Ni on W's site"}, "method": {"name": "r²SCAN supercell at one k-point, searched from several starting structures in PBEsol, relaxed in VASP, given its energies by single points in our DFT code, corrected for its size, and set against HSE06's band edges", "program": "VASP 6.6.1 for the supercells' structures, with our DFT code for their energies, our DFT code for the band edges and the permittivity, and pydefect 0.10.1 for the correction", "known_error": "Twenty-nine levels of Ti to Cu, nearly all in tetrahedral semiconductors, were 0.2 eV from measured ones on average, but both in gaps of over 3.5 eV were 0.8 too high, and localised holes were up to 0.8 eV too deep; formation energies were 0.5 eV off for Schottky and Frenkel pairs, nearly all in halides, and a like calculation of neutral oxygen vacancies was 0.8 eV off. All those tests but the oxygen vacancies' had VASP's energies for the supercells, and not our DFT code's. The cells weren't relaxed again in our DFT code, which would usually change the energies only slightly. A capture's relaxation and emission peak are more sensitive to that."}, "notes": ["Charges from +4 to −4 were calculated, in a supercell of 80 atoms whose images lie 11.5 Å apart. There, at one mean-value k-point, away from Γ, VASP relaxed 44 defect structures with PBEsol, and then, with r²SCAN, the best at each charge that the defect held. A relaxation stops, often at its first step in the second functional, once it is predicted to gain under 4 meV more in the first or 8 meV in the second, and that gain is counted. One that runs out of steps may have up to 50 meV left. The size correction (after Kumagai and Oba) uses a static permittivity of 19 to 21 by axis.", "The remaining notes are on the crystal's structure and ground state.", "In a wide-gap oxide of Ti, V, Nb, Ta, Mo or W, the gap in r²SCAN is typically 0 to 15% below the measured edge of absorption, by our tests."], "caution": "Some of these results are doubtful; see the notes after them.", "values": {"host_band_gap_eV": 4.63, "stable_charges": [1, -1, -2, -3, -4], "further_charges_may_be_stable": true, "transition_levels": [{"charges": "+1/-1", "above_valence_band_eV": null, "below_conduction_band_eV": null}, {"charges": "-1/-2", "above_valence_band_eV": 1.71, "below_conduction_band_eV": 2.92, "kind": "hole localised at the defect"}, {"charges": "-2/-3", "above_valence_band_eV": 3.79, "below_conduction_band_eV": 0.84}, {"charges": "-3/-4", "above_valence_band_eV": 4.16, "below_conduction_band_eV": 0.46}], "formation_energy_with_fermi_level_at_valence_band_top_eV": {"+1": 1.6, "0": 2.87, "-1": 4.08, "-2": 5.79, "-3": 9.58, "-4": 13.74}, "formation_energy_with_fermi_level_in_mid_gap_eV": 1.16, "growth_for_these_energies": {"favours_the_defect": "most", "chemical_potentials_from_elements_at_0_K_eV": {"Ni": -1.62, "W": -8.94}, "in_equilibrium_with": ["O₂ gas at 1000 K and 1 bar", "solid CaO from the Materials Project", "solid SrO from the Materials Project", "solid Sr₉Ni₇O₂₁ from the Materials Project"]}, "unpaired_electrons": {"+1": 1, "-1": 1, "-2": 0, "-3": 1, "-4": 2}, "capture_of_a_carrier": {"charge_before": -1, "captures": "electron", "zero_phonon_line_eV": 2.92, "relaxation_energy_eV": 0.83, "mean_phonon_energy_meV": 59, "huang_rhys_factor": 14.0, "classical_barrier_to_nonradiative_capture_eV": 1.32, "emission_peak_if_radiative_eV": 2.09, "emission_width_at_300_K_eV": 0.58}}, "structure": {"cell": {"a": 5.759, "b": 5.876, "c": 10.026, "beta": 125.22}, "sites": [["Sr", "4e", 0.2391, 0.0426, 0.7485], ["Ca", "2a", 0, 0, 0], ["W", "2d", 0.5, 0, 0.5], ["O", "4e", 0.1918, 0.1874, 0.4602], ["O", "4e", 0.2691, 0.7325, 0.4524], ["O", "4e", 0.3557, 0.0271, 0.2733]], "relaxed_in": "r²SCAN", "starting_structure": "a measured one from the Crystallography Open Database"}, "ground_state": {"method": "r²SCAN", "program": "our DFT code", "energy_above_hull_meV_per_atom": 0, "magnetic_order": "none"}, "notes_on_the_results": {"notes": ["Aligned by the mean electrostatic potential, HSE06's valence-band top lies 0.75 eV below r²SCAN's, and its conduction-band bottom 0.39 eV above r²SCAN's, whose gap is 3.49 eV with the supercell's settings. These values leave out spin–orbit coupling, which narrows the ground state's gap by 0.04 eV. Unless it is said below, a deep level stays put while those edges move, so its depth changes by that edge's shift.", "The formation energies and levels are from single points in our DFT code with r²SCAN, at the same k-point, on the structures that VASP relaxed: the perfect cell's and the defect's at charges of +3, +2, +1, 0, −1, −2, −3 and −4, and also as the trapped hole distorts it. The elements' energies are our DFT code's too, as the chemical potentials are. The structures, the spins, the orbitals that decide which states count and the relaxation that follows a capture are VASP's. So are r²SCAN's own gap and band edges above, and the energy by which the perfect crystal traps a carrier, which therefore compares only roughly with the energies here. Any other structure's energy is VASP's, plus the two codes' difference at the nearest of those charges.", "The level (+1/−1) isn't settled, since if the localised hole comes out too deep, it comes out too near the valence band. The crossing (+1/−2) doesn't depend on that, and lies 1.40 eV above the valence-band top. At the level (−1/−2) the hole is localised on a pair of O that were 3.82 Å apart. Its energy is taken from the orbital that it empties, in the distorted cell with that orbital filled, since r²SCAN would spread it out, and moves with the valence-band top from r²SCAN to HSE06. It isn't clear whether one of its orbitals shifts with a band edge from r²SCAN to HSE06, which leaves its level (+3/+2) and its level (+2/+1) unsettled.", "At a charge of −4, with two unpaired electrons and 80% of the atoms' spin on one Ni, it has 6 O at 2.07 Å, where W had 6 O at 1.93 Å. At a charge of −3, with one unpaired electron and 75% of the atoms' spin on one Ni, it has 6 O at 1.92 to 2.09 Å, where W had 6 O at 1.93 Å. At a charge of −2, it has 6 O at 1.91 Å, where W had 6 O at 1.93 Å. At a charge of +1, with one unpaired electron and 67% of the atoms' spin on two O, it has 6 O at 1.82 to 1.92 Å, where W had 6 O at 1.93 Å, and 2 O atoms have moved 0.6 to 0.8 Å off their sites, and two O have formed a bond of 1.46 Å. At a charge of +2, it has 6 O at 1.80 to 1.92 Å, where W had 6 O at 1.93 Å, and 2 O atoms have moved 0.6 to 0.8 Å off their sites, and two O have formed a bond of 1.46 Å. At a charge of −1 the defect has the localised hole. It is shared by two O, which close from 3.82 to 3.66 Å and hold 31% of its orbital each.", "At a charge of −1 the defect can capture an electron from the conduction-band bottom, which frees 2.92 eV. The atoms then move, by 3.2 amu^½ Å in mass-weighted distance, and give 0.83 eV to phonons, so the emission peaks at 2.09 eV. Of that relaxation, 0.38 eV is the correction for the cell's size, mostly for the ions' polarisation beyond it. The motion and its forces are only those within the cell. By the forces that set off that motion, the phonons' mean energy is 59 meV, and so the Huang–Rhys factor is 14. That makes the band 0.52 eV wide at half its height in the cold, and 0.58 eV at 300 K. The two states' parabolas cross 1.3 eV up, which is the classical barrier to capture without light. Any error in HSE06's gap passes into these energies. Stiff modes rule the phonons' mean energy, so the Huang–Rhys factor is a lower bound. This isn't the light of a transition within Ni's own d or f shells, which wasn't calculated. The electron is taken from its band's edge, though by this method it first traps itself in this crystal, by 0.39 eV, which would lower the zero-phonon line by as much. In our tests in GaN, this method's emission peaks were 0.15 to 0.9 eV too low.", "At a charge of −4 at least one starting structure didn't settle, or rearranged the whole cell, and is left out. Where Ni has a partly filled d or f shell, its levels are less sure, since r²SCAN misplaces such a shell. At a charge of +3 a state with one unpaired electron lay lowest in PBEsol, but had some of its charge in a band. So the one that was kept, with five unpaired electrons, may be an excited state, and that charge more stable than it seems.", "At a charge of +2, but for the move of the valence-band top to HSE06's, holes are bound hardly more deeply than in the perfect crystal, if at all, and may lie on the host. So that charge isn't counted. By this method a hole also traps itself in the perfect crystal, by 0.88 eV, so no more than the rest of its depth binds it to the defect. Whether a charge more positive than +1 is stable isn't known, since that turns on an energy that this method can't give.", "These numbers aren't settled, and are only for information. With the Fermi level at the valence-band top, the formation energy came out at 1.03 eV at a charge of +3 and 1.24 eV at +2. Counted from the valence-band top, the runs put the level (+3/+2) at 0.20 eV, the level (+2/+1) at 0.36 eV and the level (+1/−1) at 1.24 eV.", "O₂ is taken as no richer than at 1000 K and 1 bar, and all else is at 0 K. With the Fermi level less than 1.73 eV below the conduction-band bottom its energy is below zero, so it would form until it had pushed the Fermi level back.", "The size correction reaches 1.9 eV, so the energy at a charge of −4 is less sure. By this method, the last electron at a charge of −4 is bound hardly more deeply, if at all, than one that traps itself in the perfect crystal, which gains 0.39 eV with its self-interaction avoided. So it may belong or pass to the host, and that charge may not be stable. Only the nearest neighbours are listed, so longer bonds may be left out. In such a compound of W, HSE06's gap may be too wide as well as too narrow, and the levels' depths err with it. The edges' error also passes into the formation energies of charged states, and of those with a shallow or localised carrier."]}, "run_times": {"this_property": ["Our DFT code, r²SCAN single point, 11 runs: from 10 s (20 atoms, 36 k-points) to 86 s (80 atoms, 1 k-point, spin-polarised, charged cell) on 4 vCPUs (Intel Xeon), summing to 8.6 min.", "Our DFT code, HSE06 single point with band energies (20 atoms, 24 k-points, bands at 5 k-points): 2.0 min on 16 vCPUs (AMD EPYC).", "Our DFT code, r²SCAN single point with band energies (20 atoms, 64 k-points, bands at 4 k-points): 17 s on 4 vCPUs (AMD EPYC).", "Our DFT code, r²SCAN DFPT Γ-point phonons, permittivity and Born charges with their ground state (20 atoms, 36 k-points, further k-points of its own for the field's response): 57 s on 16 vCPUs (AMD EPYC).", "pydefect, finite-size charge corrections, 54 runs: 2 to 4 s each on 4 vCPUs, summing to 2.1 min.", "Our DFT code, r²SCAN single point with band energies (20 atoms, 64 k-points, bands at 14 k-points): 13 s on 4 vCPUs (AMD EPYC).", "Its runs, timed or not, include those on the perfect crystal, and any on an element, but not those behind its hull of competing phases."]}}